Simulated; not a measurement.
{"material": "amorphous SiO₂/largely crystalline HfO₂ with an oxide layer of Ra, at 3.6×10¹⁴ cations/cm²", "family": "thinner and thicker dipole layers between amorphous silica and largely crystalline hafnia", "design": {"dopant": "Ra", "codopant": null, "share": 50, "cations": 4}, "added_cations_1e14_per_cm2": {"Ra": 3.63}, "method": "Learned potentials made this structure. NEP89 quenched the two films, and PET-MAD relaxed them, and then, with every mass set to 25 u, melted the middle of the stack at 5000 K, held it at 3200 K for 4.5 ps, cooled it to 1400 K in 9 ps and then to 100 K, and relaxed it. r²SCAN at 500 eV (PAW, Γ point, dipole correction) then relaxed it for up to 12 steps, towards 0.12 eV/Å. Atoms tagged 0 stayed where the potentials put them, and those tagged 2 moved as one body. The undoped stacks' and crystalline oxides' values were calculated beforehand in the DFT code, with the same PAW files. A threshold shift is the vacuum step of a blank, which is the same stack with a layer of HfO₂, less this stack's. The blank's layer has as many cations as this one. What HSE06 adds to the blank is taken from a blank with eight. No cell was tested for whether bonds still join the silica to the hafnia.", "check_against_measurements": "At this dose the method failed its check. With La, Al and Y, mean shifts from the blank were 0.165 V off, where predicting no shift gives 0.166, though the three came out in the measured order. From the stack with no layer, which wasn't the check's zero, they were 0.05 V off. The measured values were interpolated or scaled from other doses, and the other elements and quantities are unchecked at this one. No measured shift was compared for Ra.", "limits": "There is no silicon channel, gate metal or fixed charge, and the layer was put at the interface by hand. The potentials have no explicit long-range electrostatics. PET-MAD's energies favour large dipoles more than r²SCAN's do, so it probably exaggerates differences between layers. The slab's free faces can set its gap. The melt's height is fixed by an assumed volume for each oxide, which the added thickness mostly repeats.", "note": "This is one small glass. Its step scatters from glass to glass by 0.6 to 1.2 V, depending on the layer, so only the mean of many is a prediction. A state's shares are as the DFT code divides it among the atoms, and another division would give other shares.", "zero_of_the_shifts": "The blank only adds HfO₂ to HfO₂, which should shift nothing, yet its vacuum step lies 0.21 ± 0.05 V from that of the stack with no layer, for an unknown cause. So the zero of these shifts is unsure by about that much, and those from the blank were mostly more negative than the measured ones.", "threshold_shift_of_all_cells_V": {"mean": -0.875, "standard_error": 0.082, "cells": 128, "mean_from_the_stack_with_no_layer": -0.662}, "r2SCAN": {"vacuum_step_hafnia_less_silica_eV": -0.146, "slab_gap_eV": 3.668, "highest_filled_state_shares": {"O": 0.95, "Si": 0.0, "Hf": 0.04, "Ra": 0.01}, "lowest_empty_state_shares": {"O": 0.41, "Si": 0.0, "Hf": 0.59, "Ra": 0.0}, "threshold_shift_V": -1.242, "largest_force_left_eV_per_angstrom": 0.114, "dopants": {"Ra": {"effective_coordination_number": 5.25, "oxygen_bond_angstrom": 2.789, "share_of_its_oxygens_on_Si": 0.19, "share_of_its_oxygens_on_Hf": 0.88}}, "Si_O_Si_bridges": 46, "oxygens_on_one_Si": 4, "O_O_bonds": 0}, "structure_from_the_learned_potentials": {"cell_angstrom": [10.5, 10.5, 28.0], "elements": "O O Si O Si O O O O O Si Si O O O O O O O Si O O Si O O O O O Si O O O O Si O Si O Si O O Si O O O Si O O O Si O Si Si Si Si Si O O O O O O O O O Si Si Si Si O Si O Si O O O Hf O O O O O O O Hf Hf O O O O O Hf Hf O O O O O O Hf Hf O O Hf O Hf O O Hf Hf O Hf Hf O O Hf O Hf O O Hf O O O O O O Hf O Hf O O Hf O O O Hf O Hf Hf O O Hf Hf O O O Ra Ra Ra Ra O O", "tags": "11101100100001111100010011001010101110101001101101000000001100000111111121221212111222211121221111211111122112211222122221212222112211121122211211111111", "positions_angstrom": [[2.099, 3.454, 11.629], [10.251, 4.643, 9.411], [2.068, 0.54, 9.307], [2.556, 7.418, 8.556], [1.448, 2.007, 11.626], [8.829, 1.538, 14.046], [2.048, 0.667, 7.729], [3.734, 3.728, 5.796], [1.59, 9.541, 9.714], [0.396, 8.59, 7.512], [4.088, 7.032, 8.206], [5.14, 9.681, 6.677], [4.251, 5.845, 7.119], [2.575, 1.025, 12.266], [4.781, 10.305, 11.876], [7.154, 3.659, 12.205], [0.108, 7.317, 9.741], [0.913, 5.723, 11.548], [7.866, 5.01, 7.407], [4.957, 4.532, 6.48], [5.914, 10.472, 7.879], [8.237, 0.002, 9.156], [1.022, 4.642, 8.37], [4.654, 8.32, 7.416], [6.51, 1.784, 10.273], [6.308, 8.968, 10.043], [7.579, 8.41, 7.708], [7.849, 2.363, 8.146], [9.311, 1.25, 12.508], [9.134, 9.117, 5.635], [0.268, 1.969, 12.669], [1.551, 3.405, 7.458], [7.185, 4.385, 9.738], [1.189, 8.236, 8.86], [4.727, 2.424, 11.89], [10.199, 5.916, 10.441], [4.466, 7.891, 11.59], [7.139, 3.821, 8.226], [3.611, 5.488, 11.611], [9.204, 5.132, 5.264], [2.251, 4.908, 11.032], [6.347, 9.361, 5.602], [3.873, 10.435, 6.004], [2.255, 4.929, 9.409], [5.644, 9.004, 11.525], [7.524, 7.031, 5.52], [6.236, 5.978, 11.645], [1.081, 1.563, 10.106], [2.306, 0.413, 6.146], [3.557, 0.921, 9.848], [7.704, 5.474, 5.858], [7.001, 9.549, 8.702], [0.225, 5.644, 5.651], [2.143, 3.384, 5.916], [7.676, 8.526, 6.082], [5.615, 3.677, 7.697], [6.231, 4.824, 5.452], [2.024, 1.841, 5.412], [4.893, 6.475, 9.471], [8.91, 1.803, 10.96], [0.423, 7.21, 5.195], [0.58, 5.734, 7.245], [1.295, 9.807, 5.48], [1.266, 4.502, 5.087], [0.193, 8.676, 5.92], [4.798, 6.426, 11.075], [7.374, 4.943, 11.208], [7.975, 1.524, 9.614], [8.816, 5.749, 11.296], [6.358, 2.246, 11.834], [6.781, 1.1, 12.822], [3.962, 1.062, 11.411], [9.237, 7.093, 21.078], [6.079, 9.014, 17.476], [7.487, 9.846, 22.852], [5.74, 8.557, 22.472], [6.407, 6.006, 16.721], [2.242, 4.573, 20.889], [0.876, 8.947, 18.52], [3.991, 2.163, 22.911], [9.912, 4.764, 15.654], [4.799, 3.899, 15.752], [4.258, 3.765, 18.614], [9.244, 3.315, 22.477], [0.489, 0.729, 21.378], [5.745, 4.565, 20.892], [0.493, 2.163, 22.906], [2.214, 1.831, 17.448], [0.49, 1.075, 19.32], [7.522, 3.581, 18.806], [9.238, 8.558, 22.471], [9.608, 8.033, 19.01], [3.985, 9.848, 22.846], [7.489, 7.406, 22.899], [5.878, 1.742, 17.368], [0.999, 7.083, 16.256], [3.593, 8.929, 18.771], [7.438, 7.546, 19.191], [7.489, 5.974, 21.372], [7.279, 0.221, 17.415], [7.455, 0.997, 19.355], [9.318, 10.124, 12.572], [5.404, 8.11, 19.179], [8.84, 1.675, 17.192], [2.471, 8.027, 17.226], [3.986, 7.408, 22.898], [3.989, 4.603, 22.844], [2.263, 3.324, 18.719], [9.181, 2.477, 18.979], [0.485, 9.849, 22.843], [3.988, 5.976, 21.372], [7.508, 7.631, 16.797], [9.158, 6.749, 17.435], [7.493, 2.161, 22.913], [3.99, 0.729, 21.384], [0.491, 4.604, 22.84], [4.491, 5.305, 17.072], [5.743, 9.816, 20.894], [2.24, 7.096, 21.074], [5.744, 3.312, 22.479], [2.242, 1.844, 21.09], [6.841, 0.247, 15.469], [5.739, 7.09, 21.082], [0.337, 6.371, 19.257], [2.237, 9.819, 20.888], [9.242, 4.568, 20.889], [2.242, 3.315, 22.474], [5.742, 1.84, 21.097], [2.273, 0.065, 18.678], [0.194, 3.681, 18.463], [9.24, 1.844, 21.093], [7.491, 0.727, 21.385], [2.28, 4.863, 17.463], [8.218, 8.307, 14.988], [2.464, 9.902, 16.612], [2.238, 8.56, 22.468], [3.954, 1.108, 19.356], [5.794, 2.622, 19.094], [0.488, 5.978, 21.367], [7.494, 4.602, 22.847], [9.233, 9.819, 20.892], [0.27, 5.46, 17.304], [7.682, 9.979, 13.852], [0.49, 7.408, 22.894], [3.819, 6.995, 16.312], [8.763, 9.337, 17.587], [7.541, 3.621, 15.52], [4.216, 1.42, 15.452], [0.184, 0.626, 15.807], [10.233, 6.776, 14.064], [6.704, 8.743, 12.669], [4.433, 6.393, 19.082]]}, "structure_after_r2SCAN": {"cell_angstrom": [10.5, 10.5, 28.0], "elements": "O O Si O Si O O O O O Si Si O O O O O O O Si O O Si O O O O O Si O O O O Si O Si O Si O O Si O O O Si O O O Si O Si Si Si Si Si O O O O O O O O O Si Si Si Si O Si O Si O O O Hf O O O O O O O Hf Hf O O O O O Hf Hf O O O O O O Hf Hf O O Hf O Hf O O Hf Hf O Hf Hf O O Hf O Hf O O Hf O O O O O O Hf O Hf O O Hf O O O Hf O Hf Hf O O Hf Hf O O O Ra Ra Ra Ra O O", "tags": "11101100100001111100010011001010101110101001101101000000001100000111111121221212111222211121221111211111122112211222122221212222112211121122211211111111", "positions_angstrom": [[2.25, 3.458, 11.498], [10.27, 4.626, 9.418], [2.064, 0.547, 9.31], [2.556, 7.418, 8.556], [1.48, 2.073, 11.571], [8.809, 1.769, 13.954], [2.048, 0.667, 7.729], [3.734, 3.728, 5.796], [1.587, 9.544, 9.708], [0.396, 8.59, 7.512], [4.088, 7.032, 8.206], [5.14, 9.681, 6.677], [4.251, 5.845, 7.119], [2.558, 1.045, 12.222], [4.792, 10.342, 11.806], [7.152, 3.708, 12.161], [0.123, 7.306, 9.737], [0.96, 5.717, 11.544], [7.866, 5.01, 7.407], [4.957, 4.532, 6.48], [5.914, 10.472, 7.879], [8.236, 0.015, 9.131], [1.022, 4.642, 8.37], [4.654, 8.32, 7.416], [6.514, 1.835, 10.226], [6.357, 8.978, 10.069], [7.579, 8.41, 7.708], [7.849, 2.363, 8.146], [9.398, 1.399, 12.495], [9.134, 9.117, 5.635], [0.294, 2.229, 12.585], [1.551, 3.405, 7.458], [7.19, 4.438, 9.709], [1.189, 8.236, 8.86], [4.71, 2.48, 11.823], [10.238, 5.9, 10.457], [4.572, 7.939, 11.688], [7.139, 3.821, 8.226], [3.644, 5.565, 11.581], [9.204, 5.132, 5.264], [2.306, 4.948, 10.994], [6.347, 9.361, 5.602], [3.873, 10.435, 6.004], [2.271, 4.977, 9.365], [5.737, 9.073, 11.59], [7.524, 7.031, 5.52], [6.295, 6.041, 11.616], [1.069, 1.579, 10.075], [2.306, 0.413, 6.146], [3.551, 0.946, 9.819], [7.704, 5.474, 5.858], [7.001, 9.549, 8.702], [0.225, 5.644, 5.651], [2.143, 3.384, 5.916], [7.676, 8.526, 6.082], [5.615, 3.677, 7.697], [6.231, 4.824, 5.452], [2.024, 1.841, 5.412], [4.906, 6.545, 9.482], [8.923, 1.839, 10.924], [0.423, 7.21, 5.195], [0.58, 5.734, 7.245], [1.295, 9.807, 5.48], [1.266, 4.502, 5.087], [0.193, 8.676, 5.92], [4.85, 6.501, 11.094], [7.407, 4.982, 11.182], [7.986, 1.532, 9.61], [8.854, 5.764, 11.296], [6.34, 2.318, 11.78], [6.718, 1.169, 12.757], [3.961, 1.095, 11.386], [9.407, 7.884, 21.08], [6.255, 9.634, 17.524], [7.657, 10.637, 22.854], [5.91, 9.348, 22.474], [6.59, 6.544, 16.768], [2.411, 5.364, 20.89], [0.983, 9.752, 18.537], [4.161, 2.954, 22.913], [10.065, 5.548, 15.619], [4.878, 4.611, 15.622], [4.467, 4.527, 18.558], [9.413, 4.105, 22.478], [0.658, 1.52, 21.38], [5.915, 5.356, 20.894], [0.663, 2.954, 22.907], [2.42, 2.561, 17.463], [0.652, 1.841, 19.322], [7.728, 4.21, 18.744], [9.408, 9.349, 22.473], [9.789, 8.747, 19.053], [4.154, 10.638, 22.848], [7.658, 8.196, 22.901], [6.057, 2.433, 17.291], [1.163, 7.879, 16.313], [3.788, 9.752, 18.875], [7.587, 8.194, 19.25], [7.659, 6.765, 21.374], [7.406, 0.888, 17.377], [7.596, 1.672, 19.335], [9.461, 10.282, 12.656], [5.555, 8.894, 19.241], [9.026, 2.237, 17.122], [2.705, 8.576, 17.438], [4.156, 8.198, 22.9], [4.159, 5.394, 22.846], [2.445, 4.072, 18.698], [9.4, 3.092, 18.878], [0.654, 10.639, 22.845], [4.157, 6.767, 21.374], [7.646, 8.187, 16.914], [9.317, 7.392, 17.57], [7.663, 2.952, 22.915], [4.159, 1.52, 21.386], [0.66, 5.395, 22.842], [4.638, 5.965, 16.964], [5.913, 10.607, 20.896], [2.41, 7.887, 21.076], [5.913, 4.102, 22.481], [2.412, 2.634, 21.092], [6.871, 0.687, 15.469], [5.908, 7.88, 21.084], [0.613, 7.17, 19.264], [2.406, 10.61, 20.89], [9.411, 5.359, 20.891], [2.412, 4.106, 22.476], [5.912, 2.631, 21.099], [2.449, 0.807, 18.647], [0.358, 4.416, 18.444], [9.41, 2.635, 21.094], [7.66, 1.517, 21.387], [2.453, 5.627, 17.451], [8.418, 8.782, 15.107], [2.683, 10.468, 16.714], [2.408, 9.35, 22.47], [4.142, 1.916, 19.367], [5.965, 3.307, 19.035], [0.658, 6.769, 21.368], [7.663, 5.393, 22.849], [9.403, 10.61, 20.894], [0.415, 6.179, 17.268], [7.71, 10.305, 13.919], [0.659, 8.199, 22.896], [4.004, 7.73, 16.289], [8.881, 9.966, 17.613], [7.689, 4.186, 15.535], [4.265, 2.054, 15.435], [0.198, 0.548, 15.93], [10.492, 7.447, 13.97], [6.804, 8.927, 12.742], [4.464, 7.247, 19.06]]}, "run_times": ["melt and quench of 2 cells with the learned potential PET-MAD, 64 runs (152 atoms): 1,861 to 4,522 s each on 4 vCPUs (AMD EPYC, Intel Xeon).", "r²SCAN relaxation, 128 runs (152 atoms): 225 to 1,373 s each on 16 vCPUs (AMD EPYC, Intel Xeon).", "HSE06 single point, 4 runs (152 atoms): 377 to 443 s each on 16 vCPUs (AMD EPYC)."]}